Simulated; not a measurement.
{"reaction": "[Au(NH₃)(H₂O)₃]³⁺ + NH₃ ⇌ [Au(NH₃)₂(H₂O)₂]³⁺ + H₂O", "what": "Binding of NH₃, to give Au(III) with 2 × ammonia, at a net charge of +3", "ligand": {"name": "ammonia", "as_a_neutral_molecule": "NH₃", "SMILES_without_its_movable_protons,_and_with_its_donors_numbered": "[NH3:1]"}, "about": "An equilibrium in water at 25 °C and infinite dilution, of the sort that decides what wet etches, cleans and polishes dissolve and keep in solution. A complex here has one central atom, and is given in its lowest form found, with whatever number of bound waters that has. Ions and ligands are crossed to fill series, so many of these species would really precipitate, polymerise or react further, or form too slowly to be seen, and none of that is considered.", "series": ["Binding of NH₃, to give M(III) with 2 × ammonia, at a net charge of +3", "Binding of L, with a charge of 0, to give Au(III) with 2 × L, at a net charge of +3", "Binding of NH₃, to give Au(III) with n × ammonia, at a net charge of +3"], "method": {"solvent": "There are two models of the water, both inside a continuum. The fuller one gives each solute 12 explicit outer waters, beyond any that are bound to its centre. The other has no outer waters. The continuum has no hydrogen bonds, and hydrates small or highly charged ions too weakly, so without outer waters a reaction that neutralises charge is often too favourable by many powers of ten.", "structures": "The learned potential OrbMol-v2, with a cheap continuum and corrections from DFT, searched the number of bound waters, the donors, the protons' places, the shape and the conformation. The lowest forms were then relaxed in B3LYP-D4 by PySCF, in C-PCM water with SMD's radii, with def2-SVP on H to F, def2-TZVP on heavier atoms (less the main groups' f functions), and diffuse functions on N, chalcogens and halogens. They were ranked by their free energy in ωB97M-V, the main method, less 8 kJ/mol for each bound water, which is our estimate of its gain from outer waters. The lowest was given outer waters, as were any close second and any likely form with one or two more bound waters, which may last only among outer ones. The lowest of those was then taken, by that method and the potential's vibrations, or by DFT's own where those were in doubt. It's used in every method. The model with no outer waters uses the form from which that cluster was begun, which needn't be its own lowest. Except under its clusters, a species is described below as it is with no outer waters.", "outer_waters": "The learned potential searched about 250 arrangements of the outer waters on that form, and B3LYP-D4 relaxed the whole of the likeliest cluster in which the solute keeps its protons and ligands. Its vibrations are from one-sided differences of DFT's forces, less the potential's estimate of their anharmonic error. A solute X has the chemical potential of X(H₂O)₁₂, less that of (H₂O)₁₂ at a twelfth of the liquid's concentration. One minimum so stands for the liquid's many arrangements. Bound waters may come off as it relaxes, which leaves more than 12 outer ones, and those further ones are subtracted at water's own chemical potential. The solute's conformation isn't searched again among the waters, so it may keep an inner hydrogen bond that they would really open. A free ligand, or an ion with only water's ligands, usually has the mean of two or three independent searches. Any CCSD(T) value with outer waters is ωB97M-V's, plus what CCSD(T) changes in the reaction without them, in which each proton is for this counted as H₃O⁺ less H₂O. There is none if a species has another form among the waters.", "free_energies": "All methods share the terms for nuclear motion: a rigid rotor with B3LYP-D4's unscaled harmonic vibrations, from differences of its forces, with Grimme's free-rotor entropy for modes under about 100 cm⁻¹. Small imaginary wavenumbers, which waters' nearly free turns often give, count as real. The terms include the spin's multiplicity and the symmetry number, which for a complex and its clusters is that of its donors on the nearest ideal polyhedron, halved if it's chiral and its ligand isn't. A linear complex has the whole molecule's, if that is larger. Other forms, conformers and orbital degeneracy aren't counted. Solutes are at 1 mol/L, and water is the pure liquid.", "energies": "Final energies are single points by PySCF, in the def2-TZVPD basis with density fitting, in SMD's continuum of water at 25 °C, with SMD18's radii for Br and I and at least 2 Å for each metal. Elements past Kr have def2's scalar-relativistic core potentials, and there is no other relativity, no spin–orbit coupling and no counterpoise correction. The second continuum is C-PCM, with 1.2 times the van der Waals radii (1.32 Å for H, and at least 2.4 Å for metals) and no surface tensions. The values in a vacuum are on the same structures. There most ions with two or more negative charges don't bind their last electrons, which only the basis holds in. CCSD(T) is a composite estimate of its basis limit in a vacuum, with ωB97M-V's solvation energy added: Hartree–Fock in quadruple zeta, MP2's correlation extrapolated from triple and quadruple zeta (both by PySCF), and Psi4's DLPNO-CCSD(T) less its local MP2 in triple zeta, with its normal cut-offs, but for a tight one on pairs and looser ones on triples. The bases are jun-cc-pV(n+d)Z for H, B to F and Al to Cl, cc-pwCVnZ for the d block, and aug-cc-pwCVnZ less its highest diffuse shell for the heavier p block, with core potentials from Cu on. The d block's outer cores and the heavier p block's d shells are correlated, and other cores are frozen. On 14 small reactions of ours, the local approximation was 0.014 eV (0.6% of their mean size) from canonical CCSD(T) on average, and at most 0.04 eV (3%), and bound every complex a little too weakly.", "water": "With outer waters, a water molecule's chemical potential is the step from (H₂O)₁₂ to (H₂O)₁₃, by the means of about 16 searches of each. Without them, it's that of one molecule in the continuum, at 55.34 mol/L.", "properties": "Charges, spins and Wiberg's bond orders are of ωB97M-V's orbitals in SMD, in intrinsic atomic orbitals that are built on the free atoms' Hartree–Fock orbitals. The frontier levels are that calculation's too, where the lowest empty one is often a diffuse state, and the dipole is about the centre of mass.", "tests": "Of 464 species that were searched again with twice the starts, 13 came out over 14 kJ/mol lower with outer waters, which is 2.5 powers of ten in a constant, and 13 as much higher. The largest fall was 25 kJ/mol. Of 925 searches of outer waters on ions that had several, 1 ended over 25 kJ/mol above their middle one, or the lower of two. Such a stray is left out, but wouldn't be noticed in a complex with a ligand, which nearly always has only one. In 189 reactions with no outer waters, ωB97M-V/def2-QZVPPD was 2.9 kJ/mol from the main method on average (4.2% of their free energies' mean size). In 189 reactions with no outer waters, ωB97M-V by Psi4 was 0.9 kJ/mol from the main method on average (1.3% of their free energies' mean size).", "runs": "The runs below include those on rival forms, whose warnings needn't apply to the forms that are used."}, "doubts": ["Some of these results are doubtful; see the notes after them."], "results": [{"model": "with 12 outer waters", "equation": "[Au(NH₃)(H₂O)₃]³⁺ + NH₃ ⇌ [Au(NH₃)₂(H₂O)₂]³⁺ + H₂O", "known_error": "Against 553 binding constants that were measured, or follow from measured constants, ωB97M-V's values with 12 outer waters were 2.5 powers of ten off on average (50% of their mean size), with a mean error of +1.8. The other methods' average misses were: PBE0-D3(BJ) 3.3, r²SCAN-D4 2.9, CCSD(T) 2.5 (on 131). Between like-charged cases that differ only in the ion or the ligand, the 2741 changes were off by 67% of their measured mean size, and 92% of the 1754 of a power of ten or more had the right sign. Within one oxidation state, the 2708 changes were off by 67% of their measured mean size, and 92% of the 1736 of a power of ten or more had the right sign. The check of ωB97M-V, whose marks were 2 powers of ten, 50% and 85%, was missed. For the 270 with a ligand that we class, like this one, as binding by one donor, the mean error was +0.3, with a standard deviation of 1.9. For the 23 with this ligand, the mean error was +1.3, with a standard deviation of 1.1. Too few have this case's charges or this ion to give an error for those.", "scatter": "Independent searches of one solute's outer waters scatter by about 6 kJ/mol, which here is a standard deviation of about 1.5 in the value.", "log₁₀ K of binding": {"ωB97M-V": 12.6, "PBE0-D3(BJ)": 11.7, "r²SCAN-D4": 10.1, "CCSD(T)": 13.7}, "agreement": "The 4 methods agree in sign, and span 3.6, or 29% of ωB97M-V's value. They share the structures and the model of the water, whose errors aren't in that spread."}, {"model": "with no outer waters", "equation": "[Au(NH₃)(H₂O)₃]³⁺ + NH₃ ⇌ [Au(NH₃)₂(H₂O)₂]³⁺ + H₂O", "known_error": "Against 553 binding constants that were measured, or follow from measured constants, ωB97M-V's values with no outer waters were 9.3 powers of ten off on average (185% of their mean size), with a mean error of +9.3. The other methods' average misses were: PBE0-D3(BJ) 10.0, r²SCAN-D4 10.1, LC-ωPBE-D3(BJ) 10.4, CCSD(T) 9.1 (on 188). Between like-charged cases that differ only in the ion or the ligand, the 2741 changes were off by 121% of their measured mean size, and 93% of the 1754 of a power of ten or more had the right sign. Within one oxidation state, the 2708 changes were off by 120% of their measured mean size, and 93% of the 1736 of a power of ten or more had the right sign. The check of ωB97M-V, whose marks were 2 powers of ten, 50% and 85%, was missed. For the 270 with a ligand that we class, like this one, as binding by one donor, the mean error was +6.9, with a standard deviation of 5.1. For the 23 with this ligand, the mean error was +3.0, with a standard deviation of 1.5. Too few have this case's charges or this ion to give an error for those.", "log₁₀ K of binding": {"ωB97M-V": 20.1, "PBE0-D3(BJ)": 21.3, "r²SCAN-D4": 20.3, "LC-ωPBE-D3(BJ)": 21.1, "CCSD(T)": 21.2}, "agreement": "The 5 methods agree in sign, and span 1.2, or 6% of ωB97M-V's value. They share the structures and the model of the water, whose errors aren't in that spread.", "in_another_continuum": {"ωB97M-V in C-PCM": 24.7}}], "free_energy's_parts_kJ_per_mol": {"ωB97M-V energy in a vacuum": -176.7, "ωB97M-V SMD solvation": 47.2, "B3LYP-D4 nuclear motion, with spin and symmetry": 14.8, "total with no outer waters": -114.7, "ωB97M-V change to the model with outer waters": 42.6, "total with 12 outer waters": -72.0}, "species": [{"species": "[Au(NH₃)(H₂O)₃]³⁺", "spin": "singlet", "spins_tried": ["singlet"], "coordination_number": 4, "shape": "square planar", "opposite_each_other": ["H₂O and H₂O", "H₂O and NH₃"], "bonds_to_the_centre": [{"donor": "NH₃", "B3LYP-D4_lengths_Å": [2.009], "ωB97M-V_bond_orders": [0.56]}, {"donor": "H₂O", "B3LYP-D4_lengths_Å": [2.012, 2.014, 2.045], "ωB97M-V_bond_orders": [0.4, 0.4, 0.32]}], "ωB97M-V_charges_e": {"Au": 1.56, "NH₃": 0.5, "H₂O, on average": 0.31}, "most_positive_proton": {"on": "O", "ωB97M-V_charge_e": 0.483, "B3LYP-D4_bond_length_Å": 0.982}, "ωB97M-V_levels_eV": {"highest filled": -13.829, "lowest empty": -2.822}, "ωB97M-V_dipole_D": 2.79, "ωB97M-V_SMD_solvation_energy_kJ_per_mol": -2116.1, "CCSD_T1_diagnostic": 0.0143, "B3LYP-D4_zero_point_energy_kJ_per_mol": 310.0, "symmetry_number": 2, "searched": {"relaxations by the learned potential": 264, "constitutions ranked by DFT": 4, "forms that DFT began to relax": 7}, "its_clusters_with_outer_waters": [{"hydrogen_bonds_given_to_the_outer_waters": 8, "hydrogen_bonds_taken_from_them": 2, "ωB97M-V_charge_on_them_e": 0.94, "B3LYP-D4_bonds_to_the_centre_Å": {"NH₃": [2.019], "H₂O": [2.0, 2.011, 2.034]}, "ωB97M-V_chemical_potential_less_that_with_no_outer_waters_kJ_per_mol": -131.4}]}, {"species": "NH₃", "spin": "singlet", "most_positive_proton": {"on": "N", "ωB97M-V_charge_e": 0.304, "B3LYP-D4_bond_length_Å": 1.023}, "ωB97M-V_most_negative_donor's_charge_e": -0.91, "ωB97M-V_levels_eV": {"highest filled": -10.225, "lowest empty": 1.528}, "ωB97M-V_dipole_D": 2.06, "ωB97M-V_SMD_solvation_energy_kJ_per_mol": -13.8, "CCSD_T1_diagnostic": 0.0081, "B3LYP-D4_zero_point_energy_kJ_per_mol": 88.7, "symmetry_number": 3, "searched": {"relaxations by the learned potential": 88, "constitutions ranked by DFT": 1, "forms that DFT began to relax": 1}, "its_clusters_with_outer_waters": [{"hydrogen_bonds_given_to_the_outer_waters": 0, "hydrogen_bonds_taken_from_them": 1, "ωB97M-V_charge_on_them_e": -0.11, "ωB97M-V_chemical_potential_less_that_with_no_outer_waters_kJ_per_mol": 13.4}, {"hydrogen_bonds_given_to_the_outer_waters": 0, "hydrogen_bonds_taken_from_them": 1, "ωB97M-V_charge_on_them_e": -0.12, "ωB97M-V_chemical_potential_less_that_with_no_outer_waters_kJ_per_mol": 7.4}, {"hydrogen_bonds_given_to_the_outer_waters": 1, "hydrogen_bonds_taken_from_them": 1, "ωB97M-V_charge_on_them_e": -0.1, "ωB97M-V_chemical_potential_less_that_with_no_outer_waters_kJ_per_mol": 12.0}]}, {"species": "[Au(NH₃)₂(H₂O)₂]³⁺", "spin": "singlet", "spins_tried": ["singlet"], "coordination_number": 4, "shape": "square planar", "opposite_each_other": ["H₂O and NH₃", "H₂O and NH₃"], "bonds_to_the_centre": [{"donor": "NH₃", "B3LYP-D4_lengths_Å": [2.015, 2.016], "ωB97M-V_bond_orders": [0.54, 0.54]}, {"donor": "H₂O", "B3LYP-D4_lengths_Å": [2.051, 2.052], "ωB97M-V_bond_orders": [0.32, 0.31]}], "ωB97M-V_charges_e": {"Au": 1.49, "NH₃, on average": 0.48, "H₂O, on average": 0.27}, "most_positive_proton": {"on": "O", "ωB97M-V_charge_e": 0.474, "B3LYP-D4_bond_length_Å": 0.979}, "ωB97M-V_levels_eV": {"highest filled": -13.725, "lowest empty": -2.343}, "ωB97M-V_dipole_D": 0.81, "ωB97M-V_SMD_solvation_energy_kJ_per_mol": -2051.9, "CCSD_T1_diagnostic": 0.0135, "B3LYP-D4_zero_point_energy_kJ_per_mol": 346.4, "symmetry_number": 2, "searched": {"relaxations by the learned potential": 352, "constitutions ranked by DFT": 6, "forms that DFT began to relax": 5}, "B3LYP-D4_harmonic_wavenumbers_cm⁻¹": "66i 94 114 142 162 194 205 237 243 480 490 556 570 701 731 859 863 902 911 917 939 1335 1347 1540 1543 1547 1558 1586 1611 3384 3390 3495 3495 3498 3500 3643 3648 3711 3714", "B3LYP-D4_atoms_Å": "Au 0.000 0.000 0.000; N 1.297 -1.533 0.165; H 2.165 -1.290 -0.333; H 1.521 -1.708 1.156; H 0.906 -2.392 -0.248; N -1.415 -1.087 0.938; H -1.660 -1.913 0.372; H -1.085 -1.400 1.862; H -2.259 -0.511 1.063; O -1.356 1.528 -0.183; O 1.476 1.058 -0.955; H -1.211 2.053 -0.997; H 1.248 1.257 -1.887; H -1.315 2.159 0.566; H 1.664 1.917 -0.523", "its_clusters_with_outer_waters": [{"hydrogen_bonds_given_to_the_outer_waters": 9, "hydrogen_bonds_taken_from_them": 0, "ωB97M-V_charge_on_them_e": 0.77, "B3LYP-D4_bonds_to_the_centre_Å": {"NH₃": [2.019, 2.023], "H₂O": [2.029, 2.036]}, "ωB97M-V_chemical_potential_less_that_with_no_outer_waters_kJ_per_mol": -86.9}], "the_first_cluster's_B3LYP-D4_atoms_Å": "Au 0.000 0.000 0.000; N 1.355 -1.444 0.396; H 2.092 -1.413 -0.338; H 1.726 -1.222 1.343; H 0.913 -2.379 0.417; N -1.496 -1.100 0.803; H -1.288 -2.117 0.795; H -1.585 -0.755 1.778; H -2.370 -0.919 0.297; O -1.389 1.447 -0.348; O 1.540 1.138 -0.671; H -1.198 1.993 -1.202; H 1.491 1.235 -1.692; H -1.342 2.083 0.451; H 1.489 2.070 -0.259; O -2.553 5.092 2.150; H -3.502 4.891 2.184; H -2.371 5.579 2.970; O 3.136 -1.270 -1.852; H 3.213 -2.083 -2.376; H 2.694 -0.639 -2.443; O -1.854 6.417 -0.205; H -2.106 6.001 0.652; H -1.659 7.342 0.010; O 1.352 3.473 0.432; H 1.002 4.132 -0.228; H 2.175 3.844 0.786; O -0.912 2.813 -2.458; H -0.556 3.684 -2.148; H -1.713 3.004 -3.009; O -0.988 2.868 1.754; H -0.102 3.198 1.475; H -1.545 3.663 1.936; O 1.633 -0.601 3.109; H 0.748 -0.171 3.177; H 2.269 0.092 3.341; O 0.152 5.059 -1.371; H -0.560 5.611 -0.945; H 0.665 5.661 -1.931; O -0.945 0.475 3.175; H -1.348 0.553 4.053; H -0.986 1.378 2.781; O -0.417 -3.747 0.664; H -0.378 -4.306 1.456; H -0.668 -4.344 -0.058; O 1.232 1.346 -3.199; H 0.428 1.922 -3.130; H 1.898 1.875 -3.664; O -3.099 3.344 -3.993; H -3.252 2.676 -4.680; H -3.926 3.365 -3.484"}], "notes_on_the_results": {"doubts": ["[Au(NH₃)₂(H₂O)₂]³⁺: In a cluster with outer waters: It has an imaginary wavenumber of 126i cm⁻¹, which was counted as real, so it may not be a minimum."]}, "run_times": ["a search by a learned potential (OrbMol-v2, with a cheap continuum), with single points by B3LYP-D4 in C-PCM water in PySCF, 4 runs (3 to 18 atoms): 18 to 202 s each on 8 vCPUs (AMD EPYC, Intel Xeon).", "relaxation of the likeliest forms by B3LYP-D4 in C-PCM water, in PySCF, 3 runs (3 to 14 atoms): 17 to 289 s each on 4 vCPUs (AMD EPYC).", "a search by a learned potential (OrbMol-v2, with a cheap continuum), with single points and forces by B3LYP-D4 in C-PCM water in PySCF, 2 runs (15 to 17 atoms): 84 to 109 s each on 8 vCPUs (AMD EPYC, Intel Xeon).", "relaxation of the likeliest forms by B3LYP-D4 in C-PCM water, in PySCF, 3 runs (15 to 18 atoms): 74 to 265 s each on 8 vCPUs (AMD EPYC, Intel Xeon).", "vibrations by B3LYP-D4 in C-PCM water, in PySCF, 5 runs (3 to 15 atoms): 5 to 537 s each on 4 vCPUs (AMD EPYC).", "def2-TZVPD single points in PySCF, in four functionals in SMD water, and in ωB97M-V also in C-PCM and a vacuum, 9 runs (3 to 15 atoms): 11 to 294 s each on 4 vCPUs (AMD EPYC).", "a search of outer waters by a learned potential (OrbMol-v2, with a cheap continuum), 5 runs (40 to 51 atoms): 514 to 875 s each on 32 vCPUs (AMD EPYC, Intel Xeon).", "relaxation with outer waters by B3LYP-D4 in C-PCM water, in PySCF, 5 runs (40 to 51 atoms): 252 to 765 s each on 16 vCPUs (AMD EPYC, Intel Xeon).", "vibrations with outer waters by B3LYP-D4 in C-PCM water, in PySCF, 7 runs (40 to 51 atoms): 763 to 2,132 s each on 32 vCPUs (AMD EPYC, Intel Xeon).", "def2-TZVPD single points in PySCF, in three functionals in SMD water, 2 runs (50 to 51 atoms): 1,009 to 1,055 s each on 16 vCPUs (AMD EPYC).", "def2-TZVPD single points in PySCF, in three functionals in SMD water, 3 runs (40 atoms): 663 to 699 s each on 8 vCPUs (AMD EPYC)."]}